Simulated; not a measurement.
{"formula": "Ho2CrS4", "space_group": "Pca2_1", "property": "effective masses", "method": {"name": "r²SCAN without spin–orbit coupling or phonons, as the bare bands' conductivity masses, averaged over each edge's carriers at 300 K", "program": "Our DFT code and BoltzTraP2 26.3.1", "known_error": "We have no test on magnets, whose masses depend strongly on the functional."}, "notes": ["A carrier's mass is the harmonic mean over directions.", "The distance to the next band is the least at one k-point, among the states within 0.1 eV of the edge.", "Real 4f levels, which are left out, can lie within the gap, and then take the place of a band edge.", "The moments are held in their order, which a real crystal may have lost at 300 K. Another order, even of nearly the same energy, can halve or double a heavy mass.", "The remaining notes are on the crystal's structure and ground state.", "Ho is calculated as trivalent, with its 4f electrons held in the core, so their moment and levels are left out. Its PAW file is pslibrary's, regenerated with an added f projector that was set by agreement with VASP.", "r²SCAN can choose the wrong magnetic order, or give one to a crystal that really has none.", "r²SCAN puts the magnetic metals Cr, Fe and Co too low in energy beside many of their compounds, so this crystal's energy above the hull may be too high."], "caution": "Some of these results are doubtful; see the notes after them.", "values": {"electron_mass_mₑ": 0.64, "electron_masses_by_direction_mₑ": {"along b": 0.34, "along a": 1.1, "along c": 1.2}, "electron_density_of_states_mass_mₑ": 0.73, "effective_density_of_conduction_states_at_300_K_per_cm3": 1.6e+19, "conduction_bottom_at": "Γ", "distance_to_the_next_conduction_band_of_its_spin_eV": 0.16, "hole_mass_mₑ": 2.6, "hole_masses_by_direction_mₑ": {"along b": 1.5, "along a": 4.0, "along c": 4.6}, "hole_density_of_states_mass_mₑ": 2.7, "effective_density_of_valence_states_at_300_K_per_cm3": 1.1e+20, "valence_top_at": "Γ", "distance_to_the_next_valence_band_of_its_spin_eV": 0.0}, "structure": {"cell": {"a": 12.547, "b": 7.486, "c": 12.506}, "sites": [["Ho", "4a", 0.1078, 0.1127, 0], ["Ho", "4a", 0.1283, 0.6142, 0.3607], ["Ho", "4a", 0.1352, 0.3641, 0.6925], ["Ho", "4a", 0.1345, 0.8642, 0.6958], ["Cr", "4a", 0.1104, 0.614, 0.9927], ["Cr", "4a", 0.1271, 0.116, 0.3638], ["S", "4a", 0.0084, 0.1158, 0.8079], ["S", "4a", 0.028, 0.6142, 0.5551], ["S", "4a", 0.0274, 0.6168, 0.8172], ["S", "4a", 0.0519, 0.1162, 0.5472], ["S", "4a", 0.2091, 0.1129, 0.188], ["S", "4a", 0.2112, 0.6149, 0.1631], ["S", "4a", 0.2251, 0.853, 0.9149], ["S", "4a", 0.2393, 0.3496, 0.908]], "relaxed_in": "r²SCAN", "starting_structure": "a calculated one from the Materials Project"}, "ground_state": {"method": "r²SCAN", "program": "our DFT code", "energy_above_hull_meV_per_atom": 24, "magnetic_order_without_4f_moments": "antiferromagnetic"}, "notes_on_the_results": {"notes": ["The gap of these bands, 0.31 eV, is well under HSE06's, 1.22, but HSE06 can overstate the gaps of such compounds, so either may be the nearer.", "The real crystal may be a metal, without these band edges.", "The remaining notes are on the crystal's structure and ground state.", "Without a U, the gap in r²SCAN of a compound with moments on an open d shell can be several times too narrow."]}, "run_times": {"this_property": ["Our DFT code, r²SCAN single point with band energies, 8 runs (56 atoms, 45 k-points, spin-polarised): from 3.8 min (bands at 20 k-points) to 30 min (bands at 240 k-points) on 16 vCPUs, summing to 1.7 h.", "BoltzTraP2, band interpolation and Boltzmann transport (56 atoms, 14 bands, 396 irreducible k-points): 8 s on 4 vCPUs (Intel Xeon).", "Together these used 28 vCPU-hours."]}}